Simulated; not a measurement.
{"formula": "ZrS2Cl2", "space_group": "C2/m", "property": "Bader charges", "method": {"name": "r²SCAN+rVV10, with Bader's analysis of the density", "program": "our DFT code", "known_error": "In our tests on over 100 crystals, our DFT code's and VASP's mean charges of an element differed by 0.01 e in the median, and by about 0.3 e at most, in perchlorates, where our DFT code's match a calculation with all the electrons."}, "notes": ["A Bader charge is not an oxidation state: in a salt it's usually smaller, and in an alloy it also counts how the atoms share the space.", "Our own script averages the atoms' charges, and gives any maximum of the density on a bond between two like atoms of a non-metal or metalloid to those atoms.", "The remaining notes are on the crystal's structure and ground state.", "The gap in r²SCAN+rVV10 is typically 20 to 30% too narrow, by our tests."], "structure": {"cell": {"a": 6.387, "b": 11.893, "c": 6.611, "beta": 111.53}, "sites": [["Zr", "4g", 0, 0.1439, 0], ["S", "4i", 0.1453, 0, 0.3236], ["S", "4i", 0.3296, 0, 0.125], ["Cl", "8j", 0.2734, 0.2883, 0.242]], "relaxed_in": "r²SCAN+rVV10", "starting_structure": "a calculated one from the Alexandria database"}, "values": {"mean_charges_e": {"Zr": 2.22, "S": -0.45, "Cl": -0.65}, "mean_basin_volumes_Å3": {"Zr": 11.9, "S": 25.4, "Cl": 26.9}}, "ground_state": {"method": "r²SCAN+rVV10", "program": "our DFT code", "energy_above_hull_meV_per_atom": 0, "magnetic_order": "none"}, "run_times": {"this_property": ["Our DFT code, r²SCAN+rVV10 single point with Bader charges (10 atoms, 192 k-points): 7 s on 16 vCPUs (AMD EPYC)."]}}